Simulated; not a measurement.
{"formula": "CaMg(CO3)2", "space_group": "R-3", "property": "point defect", "of": {"defect": "Ca on Mg's site"}, "method": {"name": "HSE06 supercell at one k-point, with the atoms held where r²SCAN left them after a search in PBEsol, and corrected for its size", "program": "VASP 6.6.1, with our DFT code for the band gap and the permittivities, and pydefect 0.10.1 for the correction", "known_error": "This sort of defect wasn't checked systematically, but donors' levels deeper than 0.1 eV were 0.3 eV from measured ones on average, and anion vacancies' 0.5 eV."}, "notes": ["Charges from +2 to −2 were calculated, in a supercell of 80 atoms whose images lie 9.6 Å apart. There, at one mean-value k-point, away from Γ, VASP relaxed 13 defect structures with PBEsol, and then, with r²SCAN, the best at each charge that the defect held. A relaxation stops, often at its first step in the second functional, once it is predicted to gain under 4 meV more in the first or 8 meV in the second, and that gain is counted. One that runs out of steps may have up to 50 meV left. The size correction (after Kumagai and Oba) uses a static permittivity of 6.4 to 8.0 by axis.", "An electron that might trap itself beside it wasn't sought.", "The remaining notes are on the crystal's structure and ground state.", "The gap in r²SCAN is typically 20 to 30% too narrow, by our tests."], "caution": "Some of these results are doubtful; see the notes after them.", "values": {"stable_charges": null, "transition_levels": null}, "structure": {"cell": {"a": 4.81, "c": 15.937}, "sites": [["Ca", "3a", 0, 0, 0], ["Mg", "3b", 0, 0, 0.5], ["C", "6c", 0, 0, 0.2427], ["O", "18f", 0.0342, 0.2826, 0.2437]], "relaxed_in": "r²SCAN", "starting_structure": "a measured one from the Crystallography Open Database"}, "ground_state": {"method": "r²SCAN", "program": "our DFT code", "energy_above_hull_meV_per_atom": 0, "magnetic_order": "none"}, "notes_on_the_results": {"notes": ["VASP then ran HSE06 on four of the defect's structures and on the perfect cell, with the atoms held. Those are the states that were stable in r²SCAN or might become so, and the hybrid hasn't tested any other charge. The valence-band top is the perfect cell's highest level, moved by r²SCAN's step from its k-point to the true top, and the gap of 7.2 eV is HSE06's by our DFT code.", "Its levels in HSE06 aren't settled, since the study in r²SCAN, with self-interaction taken out, traps a hole on it, and the hybrid binds it less than that study does, and by under 0.6 eV if at all, on a structure from that study.", "Counting from the valence-band top, the study from r²SCAN's energies, in the same gap, has (+1/0) at 1.13 eV; (0/−2) at 6.17 eV. That study's energy at a charge of +1 isn't plain r²SCAN's, whose self-interaction tends to spread a carrier. The trapped hole's energy is taken from its orbital, as calculated in the same structure without that carrier. Not all of that study's levels are settled.", "These further numbers aren't settled. By HSE06's own states, at +1, 0, −1 and −2, (+1/0) lies 0.02 eV above the valence-band top, and (0/−2) lies 0.83 eV below the conduction-band bottom."]}, "run_times": {"this_property": ["Our DFT code, r²SCAN single point (10 atoms, 98 k-points): 5 s on 4 vCPUs (AMD EPYC).", "Our DFT code, HSE06 single point with band energies (10 atoms, 4×4×4 k-mesh, bands at 3 k-points): 19 s on 16 vCPUs (AMD EPYC).", "Our DFT code, r²SCAN single point with band energies (10 atoms, 196 k-points, bands at 4 k-points): 6 s on 4 vCPUs (AMD EPYC).", "Our DFT code, r²SCAN DFPT Γ-point phonons, permittivity and Born charges with their ground state (10 atoms, 98 k-points, further k-points of its own for the field's response): 12 s on 16 vCPUs (AMD EPYC).", "pydefect, finite-size charge corrections, 22 runs: 2 to 6 s each on 4 vCPUs, summing to 53 s.", "Its runs, timed or not, include those on the perfect crystal, and the semilocal search for the defect's structures."]}}